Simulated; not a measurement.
{"series": "Ions by the loss of Br from CF₃₋ₙBrₙ, in the gas", "what_changes": "the number of F ligands that Br replaces, n", "about": "These values are gathered from the members' own records, and the series may have further members that aren't given here. A pair of members is compared in the methods that have both. The methods disagree on it if two put it in opposite orders, each by more than any stated margin, and it's otherwise too close to tell if one is within that margin. Signs are counted likewise. A percentage is null where the mean size is within the margin. Agreement between methods doesn't show that they're right.", "quantities": [{"quantity": "the threshold at 0 K of dissociative attachment, with the electron on what is lost, in eV", "methods_and_checks": ["A threshold is the least energy that an electron has to bring for the parts at rest, with no barrier or resonance calculated, and a negative one means that the step gives out energy. Single points in PySCF, in a triple-zeta basis with diffuse functions (quadruple zeta for CCSD(T)), on ωB97X-D3(BJ) structures, with a shared spin–orbit shift and, unless the value is vertical, zero-point energy. A member may never have been made. Each ion has the lowest form that any start reached. Other isomers weren't searched for, and may lie lower. Thresholds of attachment aren't checked against measurements."], "members": [{"member": "e⁻ + CF2Br → CF2 + Br⁻", "ωB97M-V": -1.96, "PBE0-D3(BJ)": -1.53, "r²SCAN-D4": -1.5, "B2GP-PLYP-D3(BJ)": -1.8, "CCSD(T)": -1.95}, {"member": "e⁻ + CFBr2 → CFBr + Br⁻", "ωB97M-V": -1.43, "PBE0-D3(BJ)": -1.08, "r²SCAN-D4": -1.13, "B2GP-PLYP-D3(BJ)": -1.27, "CCSD(T)": -1.43}, {"member": "e⁻ + CBr3 → CBr2 + Br⁻", "ωB97M-V": -1.0, "PBE0-D3(BJ)": -0.74, "r²SCAN-D4": -0.85, "B2GP-PLYP-D3(BJ)": -0.87, "CCSD(T)": -1.04}], "agreement": {"margin": 0.05, "all methods": {"on_each_member's_sign": {"agree": 3, "disagree": 0}, "on_each_pair's_order": {"agree": 3, "disagree": 0}}, "PBE0-D3(BJ) against ωB97M-V": {"on_each_member's_sign": {"agree": 3, "disagree": 0}, "on_each_pair's_order": {"agree": 3, "disagree": 0}, "mean_difference": 0.347, "mean_absolute_difference_as_percent_of_the_mean_size": 23.7, "mean_absolute_difference_in_changes_between_members_as_percent_of_their_mean_size": 17.7}, "r²SCAN-D4 against ωB97M-V": {"on_each_member's_sign": {"agree": 3, "disagree": 0}, "on_each_pair's_order": {"agree": 3, "disagree": 0}, "mean_difference": 0.303, "mean_absolute_difference_as_percent_of_the_mean_size": 20.7, "mean_absolute_difference_in_changes_between_members_as_percent_of_their_mean_size": 32.3}, "B2GP-PLYP-D3(BJ) against ωB97M-V": {"on_each_member's_sign": {"agree": 3, "disagree": 0}, "on_each_pair's_order": {"agree": 3, "disagree": 0}, "mean_difference": 0.15, "mean_absolute_difference_as_percent_of_the_mean_size": 10.3, "mean_absolute_difference_in_changes_between_members_as_percent_of_their_mean_size": 3.1}, "CCSD(T) against ωB97M-V": {"on_each_member's_sign": {"agree": 3, "disagree": 0}, "on_each_pair's_order": {"agree": 3, "disagree": 0}, "mean_difference": -0.01, "mean_absolute_difference_as_percent_of_the_mean_size": 1.1, "mean_absolute_difference_in_changes_between_members_as_percent_of_their_mean_size": 5.2}}}, {"quantity": "the threshold at 0 K of dissociative ionisation, in eV", "methods_and_checks": ["A threshold is the least energy that an electron has to bring for the parts at rest, with no barrier or resonance calculated, and a negative one means that the step gives out energy. Single points in PySCF, in a triple-zeta basis with diffuse functions (quadruple zeta for CCSD(T)), on ωB97X-D3(BJ) structures, with a shared spin–orbit shift and, unless the value is vertical, zero-point energy. A member may never have been made. Each ion has the lowest form that any start reached. Other isomers weren't searched for, and may lie lower. The check that follows covers only the members that are marked as within it. On 16 measured thresholds of dissociative ionisation (of halomethanes, three hydrides and three carbonyls), ωB97M-V is off by a mean of 0.25 eV (2.1%), which passes the limit of 3% that was set beforehand, as do its trends."], "members": [{"member": "e⁻ + CF2Br → CF2⁺ + Br + 2 e⁻", "ωB97M-V": 12.66, "PBE0-D3(BJ)": 12.85, "r²SCAN-D4": 12.85, "B2GP-PLYP-D3(BJ)": 12.68, "CCSD(T)": 12.71}, {"member": "e⁻ + CFBr2 → CFBr⁺ + Br + 2 e⁻", "ωB97M-V": 11.64, "PBE0-D3(BJ)": 11.82, "r²SCAN-D4": 11.78, "B2GP-PLYP-D3(BJ)": 11.67, "CCSD(T)": 11.7}, {"member": "e⁻ + CBr3 → CBr2⁺ + Br + 2 e⁻", "ωB97M-V": 11.04, "PBE0-D3(BJ)": 11.15, "r²SCAN-D4": 11.05, "B2GP-PLYP-D3(BJ)": 11.01, "CCSD(T)": 11.06}], "agreement": {"margin": 0.05, "all methods": {"on_each_member's_sign": {"agree": 3, "disagree": 0}, "on_each_pair's_order": {"agree": 3, "disagree": 0}}, "PBE0-D3(BJ) against ωB97M-V": {"on_each_member's_sign": {"agree": 3, "disagree": 0}, "on_each_pair's_order": {"agree": 3, "disagree": 0}, "mean_difference": 0.16, "mean_absolute_difference_as_percent_of_the_mean_size": 1.4, "mean_absolute_difference_in_changes_between_members_as_percent_of_their_mean_size": 4.9}, "r²SCAN-D4 against ωB97M-V": {"on_each_member's_sign": {"agree": 3, "disagree": 0}, "on_each_pair's_order": {"agree": 3, "disagree": 0}, "mean_difference": 0.113, "mean_absolute_difference_as_percent_of_the_mean_size": 1.0, "mean_absolute_difference_in_changes_between_members_as_percent_of_their_mean_size": 11.1}, "B2GP-PLYP-D3(BJ) against ωB97M-V": {"on_each_member's_sign": {"agree": 3, "disagree": 0}, "on_each_pair's_order": {"agree": 3, "disagree": 0}, "mean_difference": 0.00667, "mean_absolute_difference_as_percent_of_the_mean_size": 0.2, "mean_absolute_difference_in_changes_between_members_as_percent_of_their_mean_size": 3.7}, "CCSD(T) against ωB97M-V": {"on_each_member's_sign": {"agree": 3, "disagree": 0}, "on_each_pair's_order": {"agree": 3, "disagree": 0}, "mean_difference": 0.0433, "mean_absolute_difference_as_percent_of_the_mean_size": 0.4, "mean_absolute_difference_in_changes_between_members_as_percent_of_their_mean_size": 2.5}}}, {"quantity": "the threshold at 0 K of dissociative attachment, with the electron on what remains, in eV", "methods_and_checks": ["A threshold is the least energy that an electron has to bring for the parts at rest, with no barrier or resonance calculated, and a negative one means that the step gives out energy. Single points in PySCF, in a triple-zeta basis with diffuse functions (quadruple zeta for CCSD(T)), on ωB97X-D3(BJ) structures, with a shared spin–orbit shift and, unless the value is vertical, zero-point energy. A member may never have been made. Each ion has the lowest form that any start reached. Other isomers weren't searched for, and may lie lower. Thresholds of attachment aren't checked against measurements."], "members": [{"member": "e⁻ + CF2Br → CF2⁻ + Br", "ωB97M-V": 1.11, "PBE0-D3(BJ)": 1.41, "r²SCAN-D4": 1.4, "B2GP-PLYP-D3(BJ)": 1.19, "CCSD(T)": 1.17}, {"member": "e⁻ + CFBr2 → CFBr⁻ + Br", "ωB97M-V": 0.54, "PBE0-D3(BJ)": 0.77, "r²SCAN-D4": 0.7, "B2GP-PLYP-D3(BJ)": 0.61, "CCSD(T)": 0.56}, {"member": "e⁻ + CBr3 → CBr2⁻ + Br", "ωB97M-V": 0.35, "PBE0-D3(BJ)": 0.51, "r²SCAN-D4": 0.38, "B2GP-PLYP-D3(BJ)": 0.41, "CCSD(T)": 0.3}], "agreement": {"margin": 0.05, "all methods": {"on_each_member's_sign": {"agree": 3, "disagree": 0}, "on_each_pair's_order": {"agree": 3, "disagree": 0}}, "PBE0-D3(BJ) against ωB97M-V": {"on_each_member's_sign": {"agree": 3, "disagree": 0}, "on_each_pair's_order": {"agree": 3, "disagree": 0}, "mean_difference": 0.23, "mean_absolute_difference_as_percent_of_the_mean_size": 34.5, "mean_absolute_difference_in_changes_between_members_as_percent_of_their_mean_size": 18.4}, "r²SCAN-D4 against ωB97M-V": {"on_each_member's_sign": {"agree": 3, "disagree": 0}, "on_each_pair's_order": {"agree": 3, "disagree": 0}, "mean_difference": 0.16, "mean_absolute_difference_as_percent_of_the_mean_size": 24.0, "mean_absolute_difference_in_changes_between_members_as_percent_of_their_mean_size": 34.2}, "B2GP-PLYP-D3(BJ) against ωB97M-V": {"on_each_member's_sign": {"agree": 3, "disagree": 0}, "on_each_pair's_order": {"agree": 3, "disagree": 0}, "mean_difference": 0.07, "mean_absolute_difference_as_percent_of_the_mean_size": 10.5, "mean_absolute_difference_in_changes_between_members_as_percent_of_their_mean_size": 2.6}, "CCSD(T) against ωB97M-V": {"on_each_member's_sign": {"agree": 3, "disagree": 0}, "on_each_pair's_order": {"agree": 3, "disagree": 0}, "mean_difference": 0.01, "mean_absolute_difference_as_percent_of_the_mean_size": 6.5, "mean_absolute_difference_in_changes_between_members_as_percent_of_their_mean_size": 14.5}}}]}